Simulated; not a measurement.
{"formula": "Ba3Ga3NbSi2O14", "space_group": "P321", "property": "quasiparticle band gap", "method": {"name": "G₀W₀ from r²SCAN, without phonons or spin–orbit coupling, but for the values that name the coupling", "program": "dft", "known_error": "In our tests on 47 oxides of early transition metals, G₀W₀ from r²SCAN was nearly always too wide: by 0.3 eV on average against ten band gaps, and by 1.2 against 37 edges of absorption. With Ti, V or Cr that is probably partly because our basis is incomplete."}, "notes": ["For the gap with spin–orbit coupling, each band edge is moved as the coupling moves it in r²SCAN.", "Excitons absorb light below this gap: by some tens of meV in a covalent semiconductor, by up to several tenths of an eV in an oxide, and by 1 to 4 eV where molecular ions or separate groups, such as NO₂⁻ or VO₄³⁻, hold them.", "The DFT code gives the quasiparticle levels, and our own scripts extrapolate them in plane waves and k-points and interpolate them onto a denser mesh of k-points."], "caution": "Some of these results are doubtful; see the notes after them.", "structure": {"cell": {"a": 8.537, "c": 5.2}, "sites": [["Ba", "3e", 0.4305, 0, 0], ["Ga", "3f", 0.7438, 0, 0.5], ["Nb", "1a", 0, 0, 0], ["Si", "2d", "1/3", "2/3", 0.4805], ["O", "2d", "1/3", "2/3", 0.7872], ["O", "6g", 0.1096, 0.8925, 0.7737], ["O", "6g", 0.1758, 0.701, 0.3549]], "relaxed_in": "r²SCAN", "starting_structure": "a calculated one from the Materials Project"}, "values": {"band_gap_eV": 5.95, "gap_type": "indirect", "valence_top_at": "K", "conduction_bottom_at": "Γ", "least_direct_gap_eV": 6.03, "least_direct_gap_at": "Γ", "numerical_error_eV": 0.08, "quasiparticle_weight_at_valence_top": 0.77, "quasiparticle_weight_at_conduction_bottom": 0.81, "gap_between_the_same_states_in_r²SCAN_eV": 4.09, "gap_between_the_same_states_with_bare_exchange_eV": 14.8, "band_gap_with_spin_orbit_eV": 5.94, "least_direct_gap_with_spin_orbit_eV": 6.03}, "ground_state": {"method": "r²SCAN", "program": "dft", "energy_above_hull_meV_per_atom": 0, "band_gap_eV": 4.09, "magnetic_order": "none"}, "notes_on_the_results": {"notes": ["Those differ slightly, which adds to the error of any difference between the runs, and can by itself fail a check.", "On 18 k-points, with the screening and the empty bands cut off at 100 eV, G₀W₀'s gap is an unconverged 5.70 eV. Extrapolating the mesh, from 9 and 18 points, changes that by −0.02 eV. Extrapolating the basis, by runs with harder PAW files and cutoffs of up to 260 eV on a coarser mesh, and by a remainder that is fitted to higher cutoffs in small cells, changes it by +0.27 eV. The numerical error is about ±0.08 eV, mostly from the basis.", "Spin–orbit coupling changes r²SCAN's gap by under 0.02 eV."]}, "run_times": {"this_property": ["G₀W₀@r²SCAN quasiparticle energies with their ground state, 2 runs (23 atoms, 832 bands, 100 eV screening cutoff): 17 s (2 k-points) and 53 s (9 k-points) on 4 vCPUs (AMD EPYC).", "G₀W₀@r²SCAN quasiparticle energies with their ground state (23 atoms, 18 k-points, 832 bands, 100 eV screening cutoff): 36 s on 16 vCPUs (AMD EPYC).", "G₀W₀@r²SCAN quasiparticle energies with their ground state (23 atoms, 2 k-points, 901 bands, 105 eV screening cutoff): 12 min on 4 vCPUs (AMD EPYC).", "G₀W₀@r²SCAN quasiparticle energies with their ground state, 2 runs (23 atoms, 2 k-points): 3.6 min (1,679 bands, 165 eV screening cutoff) and 13 min (3,224 bands, 260 eV screening cutoff) on 16 vCPUs (AMD EPYC).", "r²SCAN single point with band energies, 2 runs (23 atoms, 36 k-points): 16 s (bands at 1 k-point) and 22 s (bands at 5 k-points) on 4 vCPUs (AMD EPYC).", "r²SCAN+SOC single point with band energies (23 atoms, 36 k-points, with a search for the band edges over many further k-points): 36 s on 16 vCPUs (AMD EPYC).", "Together these used 5.6 vCPU-hours."]}}